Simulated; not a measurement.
{"formula": "Li6O(PO4)Br", "space_group": "F-43m", "property": "lattice thermal conductivity", "of": {"temperature_K": 300}, "method": {"name": "the phonons' Boltzmann equation with three-phonon, four-phonon and isotope scattering, and wave-like tunnelling between branches, on forces from r²SCAN", "program": "The DFT code, phono3py 4.13 and FourPhonon 1.3, with our own scripts for the force constants", "known_error": "In our tests near 300 K, some in PBEsol, crystals that were too anharmonic for this method or had imaginary modes came out at 0.3 to 4 times the measured value."}, "notes": ["The crystal is taken as perfectly ordered, and any mixing of its elements on one kind of site, as in a solid solution, would usually lower the conductivity, and greatly if their masses differ widely.", "Wavevectors q are in the reciprocal axes of the conventional cell.", "The remaining notes are on the crystal's structure and ground state.", "The gap in r²SCAN is typically 20 to 30% too narrow, by our tests."], "caution": "Some of these results are doubtful; see the notes after them.", "values": {"conductivity_W_per_m_K": null}, "structure": {"cell": {"a": 8.271}, "sites": [["Li", "24f", 0.2329, 0, 0], ["P", "4c", 0.25, 0.25, 0.25], ["O", "4a", 0, 0, 0], ["O", "16e", 0.3579, 0.3579, 0.3579], ["Br", "4d", 0.75, 0.75, 0.75]], "relaxed_in": "r²SCAN", "starting_structure": "a calculated one from the Materials Project"}, "ground_state": {"method": "r²SCAN", "program": "dft", "energy_above_hull_meV_per_atom": 0, "magnetic_order": "none"}, "notes_on_the_results": {"notes": ["The conductivity isn't settled, since the calculation gives its phonons a mean width of 8.8% of their frequencies, which is too wide for the method, whose limit is 8%. That width may be the method's error, since the crystal has stiff bonds, with phonons up to 1085 cm⁻¹, and where such bonds swing, as in a molecular ion, this method can overstate four-phonon scattering. Without four-phonon scattering, whose calculated rates are unsure once they are so high, the mean width would be 2.3%. The fitted force constants give no imaginary phonon.", "The solution itself came to 1.87 W/(m K), as a mean over directions. That and the figures below may be far off, and count as no values. In our tests, crystals that were too anharmonic mostly came out at 0.4 to 0.9 times their measured conductivities, but CuI at 4 times. The force constants were fitted to the forces in 60 randomly displaced supercells, with Born charges found by perturbation theory with r²SCAN.", "The heat capacity is 2.71 MJ/(m³ K). In displacements as large as classical thermal motion's, the cubic forces are 17% of the harmonic ones. The strongest bonds set that figure, which says little of a loosely held atom. Over all the modes, most of which carry little heat, the phonons' widths are on average 8.8% of their frequencies, and would be 2.3% without four-phonon scattering. Four-phonon collisions make 43% of the scattering of those that carry the heat.", "Half of the heat is carried by phonons below 55 cm⁻¹, and nine tenths below 377, in a spectrum that reaches 1085 and whose widest gap runs from 655 to 931. Half is carried by free paths of over 9.7 nm, in modes that hold 0.50% of the heat capacity. Half is carried by phonons that are faster than 3.3 km/s, and half by those that live longer than 2.7 ps. These medians follow whichever modes still carry the heat, so more scattering can raise them.", "By frequency, in steps of 50 cm⁻¹ from zero, the shares of the heat are 24, 44, 7, 9, 4, 1, 1, 4 and 3%, with 5% above 450. By branch, counted from the lowest at each wavevector, the first 6 carry 19, 22, 27, 0, 1 and 3%, and the other 33 together 28%.", "These are the 8 modes with the largest shares of the heat on this mesh of 729 wavevectors, each with its number of equivalent wavevectors, its frequency, speed and lifetime, and their joint share: branch 3 at q = (1/9, 1/9, 1/9), ×8, 50 cm⁻¹, 6.0 km/s, 6.7 ps, 10.2%; branch 3 at q = (2/9, 0, 0), ×6, 56 cm⁻¹, 5.8 km/s, 9.2 ps, 9.2%; branch 1 at q = (1/9, 1/9, 1/9), ×8, 27 cm⁻¹, 3.4 km/s, 13 ps, 6.5%; branch 2 at q = (1/9, 1/9, 1/9), ×8, 27 cm⁻¹, 3.4 km/s, 13 ps, 6.5%; branch 2 at q = (1/3, 1/9, 1/9), ×24, 54 cm⁻¹, 3.3 km/s, 4.7 ps, 4.5%; branch 3 at q = (1/3, 1/9, 1/9), ×24, 83 cm⁻¹, 3.6 km/s, 2.5 ps, 3.0%; branch 1 at q = (2/9, 0, 0), ×6, 32 cm⁻¹, 3.4 km/s, 7.8 ps, 2.8%; branch 2 at q = (2/9, 0, 0), ×6, 32 cm⁻¹, 3.4 km/s, 7.8 ps, 2.8%. The modes nearest Γ also stand for the longer waves that the mesh misses, so their shares, and those of the lowest frequencies, depend on the mesh. The four-phonon rates are sampled at random, so the lifetime and share of a mode that is scattered mostly that way can be far off.", "It would be 94% higher without four-phonon scattering, 1% higher with one isotope of each element, and the same by relaxation times, which treat every collision as resisting the flow. The rise without four-phonon scattering is more than those collisions' share suggests, partly since it rests on modes with little other scattering, which are sampled coarsely. Tunnelling between modes gives 27% of it, or 0.51 W/(m K), which is left out of the shares of the heat above. Our own correction for the longest sound waves, which phono3py's mesh samples poorly, gives 13% of the conductivity. In grains of 100 nm, whose walls scatter every phonon, it is 1.63 W/(m K), or 87% as much. That includes 0.51 W/(m K) of tunnelling, which was calculated again with the walls' scattering added to the modes' widths. Of the heat in those grains, tunnelling aside, half is carried below 72 cm⁻¹ and nine tenths below 392, and the lowest three branches carry 61%. Tunnelling isn't calculated again for the mean values without four-phonon scattering and with one isotope of each element, but is held at 0.51 W/(m K).", "By the fitted force constants, the lowest optical mode at Γ is 89 cm⁻¹, with 94% of its kinetic energy on Li; and the lowest mode of the waves that double the cell, at X, is 82 cm⁻¹, moving the atoms mostly across the wavevector, with 92% of its kinetic energy on Br. A mode can be low because its atoms are heavy, so these shares needn't show which atom is held most loosely.", "At 300 K its phonons are strongly damped. Heat then also shifts their frequencies, which is left out, and can change the value by a third or more. The widths and the four-phonon share may be too high, and the conductivity too low, since the crystal has stiff bonds, with phonons up to 1085 cm⁻¹, and where such bonds swing, as in a molecular ion, this method can overstate four-phonon scattering.", "A separate calculation of its harmonic spectrum, by frozen waves, found no imaginary mode at its own wavevectors."]}, "run_times": {"this_property": ["Drawing of randomly displaced supercells: 1 s on 4 vCPUs (Intel Xeon).", "r²SCAN single point, 22 runs: from 9 s (39 atoms, 9 k-points) to 17 s (52 atoms, 9 k-points) on 4 vCPUs (AMD EPYC), summing to 4.7 min.", "r²SCAN single point, 42 runs: from 6 s (39 atoms, 18 k-points) to 15 s (65 atoms, 9 k-points) on 16 vCPUs (AMD EPYC), summing to 5.5 min.", "r²SCAN DFPT permittivity and Born charges with their ground state (13 atoms, 4×4×4 k-mesh, further k-points of its own for the field's response): 11 s on 4 vCPUs (AMD EPYC).", "phono3py and FourPhonon, phonon Boltzmann transport with three-phonon scattering and randomly sampled four-phonon processes, after a fit of force constants to given forces (13 atoms, 729 three-phonon q-points): 73 s on 16 vCPUs (Intel Xeon).", "Together these used 2.1 vCPU-hours."]}}